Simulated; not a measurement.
{"formula": "Li2PbHfF8", "space_group": "I-4", "property": "spin–orbit splittings at the band edges", "method": {"name": "r²SCAN with spin–orbit coupling", "program": "dft", "known_error": "In our tests on 11 semiconductors with no atom heavier than tellurium, r²SCAN's split-off energies were typically 5% under the measured ones (in Carrier and Wei, arXiv:cond-mat/0403409), while its gaps are usually too narrow, and its spin splittings have had only one test against measurement (Sakano et al., arXiv:1205.3005)."}, "notes": ["The bands, and so the gap, were made self-consistent with spin–orbit coupling, with no atom moved.", "Coordinates of k are in the reciprocal axes of the conventional cell.", "The remaining notes are on the crystal's structure and ground state.", "The gap of a halide in r²SCAN is typically 25 to 35% too narrow, by our tests.", "With spin–orbit coupling a gap in r²SCAN is usually too narrow, so it needn't be nearer the real one than the gap without."], "values": {"r²SCAN_gap_without_the_coupling_eV": 6.28, "r²SCAN_gap_with_the_coupling_eV": 5.55, "valence_top_at": "near k = (0.01, 0.03, 1)", "conduction_bottom_at": "zone-boundary point k = (0.5, 0.5, 0.5)", "valence_spin_splitting_meV": 2, "valence_spin_splitting_coefficient_α_eV_Å": "under 0.05", "conduction_spin_splitting_meV": 85}, "structure": {"cell": {"a": 5.171, "c": 11.134}, "sites": [["Li", "2a", 0, 0, 0], ["Li", "2c", 0, 0.5, 0.25], ["Pb", "2b", 0, 0, 0.5], ["Hf", "2d", 0, 0.5, 0.75], ["F", "8g", 0.1259, 0.2836, 0.9062], ["F", "8g", 0.1866, 0.7885, 0.3104]], "relaxed_in": "r²SCAN", "starting_structure": "a calculated one, made by putting other elements into a structure from the Materials Project or the Crystallography Open Database and relaxing it with the learned potential PET-OMat"}, "ground_state": {"method": "r²SCAN", "program": "dft", "energy_above_hull_meV_per_atom": 12, "magnetic_order": "none"}, "notes_on_the_results": {"notes": ["Without the coupling, the conduction edge at the zone-boundary point k = (0.5, 0.5, 0) has three levels within 289 meV. With it, the second pair of levels there lies 835 meV higher than the first, and the third 1.18 eV higher. The closest fit to one threefold level has a split-off energy of 985 meV. That doesn't count as a value, since the fit misses one of the levels by 93 meV.", "Without the coupling, the valence edge isn't a threefold level that lies clear of the other bands, so it gets no split-off energy.", "Spins at the valence edge: the band's two branches lie 1.7 meV apart. The edge lies 0.038 Å⁻¹ from the zone-boundary point k = (0, 0, 1), where time reversal makes them meet, and under 1 meV higher than the band there. Near that point they have no splitting that is linear in k, or one with a coefficient under 0.05 eV Å. The fit gives about 0.022, which is too small to be resolved here.", "Spins at the conduction edge: the band's two branches lie 85 meV apart, with their spins along [0 0 1]. The edge is a valley away from the k-points at which time reversal makes them meet, so it has no linear coefficient. Of such points the band comes nearest to the edge at the zone-boundary point k = (0.5, 0.5, 0), 38 meV higher, near which its branches part by 2αk, with α of 0.24 eV Å roughly across [1 3 0] and 0.10 along it."]}, "run_times": {"this_property": ["r²SCAN+SOC single point with band energies (12 atoms, 75 k-points, with a search for the band edges over many further k-points): 23 s on 16 vCPUs (Intel Xeon)."]}}